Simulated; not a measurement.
{"formula": "In2NpBr4Cl2", "space_group": "C2/m", "property": "magnetic ground state among collinear orders", "method": {"name": "r²SCAN+U (U = 1 eV on Np)", "program": "dft", "known_error": "Our tests don't give its error for the magnetic order of a compound of Np or Pu, and it can choose the wrong order, or give one to a crystal that really has none."}, "notes": ["The moments are spins alone, and a site's is that within a sphere whose radius is about 0.4 of its atom's shortest bond.", "The values with spin–orbit coupling rest on a further run, with no atom moved and the spins started along c. All the others leave it out. A small change in an actinide's spin doesn't show that the coupling matters little.", "The moments on neptunium are the spins alone, without the orbital moment, which opposes the spin and is usually as large or larger. The real moments on neptunium, and their order, may be quite different, or they may vanish."], "caution": "Some of these results are doubtful; see the notes after them.", "values": {"magnetic_order": "ferromagnetic", "kind_of_order_is_decided_in_this_method": false, "net_moment_μB_per_formula_unit": 3.0, "magnetisation_T": 0.11, "site_moments_μB": {"Np": 2.9}, "with_spin_orbit": {"sizes_of_spin_moments_μB": {"Np": 2.75}, "net_spin_moment_μB_per_formula_unit": 2.88}, "without_it_on_the_same_k_points": {"sizes_of_spin_moments_μB": {"Np": 2.9}, "net_spin_moment_μB_per_formula_unit": 3.0}, "list_of_orders": [{"order": "spins opposed in none of the Np–Np pairs at 6.52 Å and all at 7.48 Å", "energy_meV_per_magnetic_atom": -0.5}, {"order": "spins opposed in all of the Np–Np pairs at 6.52 Å and none at 7.48 Å", "energy_meV_per_magnetic_atom": -0.2}, {"order": "spins opposed in all of the Np–Np pairs at 6.52 Å and half at 7.48 Å", "energy_meV_per_magnetic_atom": 0.0}, {"order": "parallel spins", "energy_meV_per_magnetic_atom": 0}]}, "structure": {"cell": {"a": 12.825, "b": 7.688, "c": 6.521, "beta": 99.7}, "sites": [["In", "4i", 0.2985, 0, 0.7579], ["Np", "2a", 0, 0, 0], ["Br", "8j", 0.1083, 0.2519, 0.8117], ["Cl", "4i", 0.1536, 0, 0.3124]], "relaxed_in": "r²SCAN+U (U = 1 eV on Np)", "starting_structure": "a calculated one from the Alexandria database"}, "ground_state": {"method": "r²SCAN+U", "program": "dft", "energy_above_hull_meV_per_atom": 135}, "notes_on_the_results": {"notes": ["By their coarse meshes of k-points, the list's energies can be several meV off.", "The lowest orders that were compared lie within 1 meV per magnetic atom of each other, so in this method the crystal would order only below about 10 K, if at all, unless other pairs of spins couple more strongly.", "The magnetic order is undecided, since the lowest states are too close to rank with confidence. One of them has opposed spins and no net moment, and the values are for another.", "This is the lowest state found from 11 collinear starts. The list's distances and energies, per Np, are from rougher runs with fewer k-points, on the structure relaxed from parallel spins. With the full k-points, and relaxed only where that promised a gain, the best other state lies 0.2 meV per Np higher. The gap depends on the order: in r²SCAN+U and on the same k-points, another state, with opposed spins and no net moment, has a gap that is 0.11 eV wider. The list leaves out further states, from +0.1 up.", "The electrons with a U may settle in several states, and this is the lowest that a search found in this cell."]}}